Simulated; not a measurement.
{"formula": "BaAgAs", "space_group": "P6_3/mmc", "property": "orbital make-up of the electronic states", "method": {"name": "r²SCAN+rVV10, with Löwdin's projections of the states", "program": "our DFT code", "known_error": "In our tests on 61 crystals, our DFT code and VASP agreed within 0.05 eV on a centre and 1 point on a share nine times in ten, but another choice of orbitals often changes a share by 10 to 60% of itself, and typically moves a centre by 0.1 eV, or by 0.3 for an early metal's d and 0.7 for a metal's p."}, "notes": ["Our DFT code projects the states on free atoms' orbitals, made orthogonal by Löwdin's method, and our own script averages over energy, so counts and shares are approximate.", "A shell's centre is the mean energy of the middle 80% of its filled states, over all its element's atoms, and its marks are the means around their 10% and 90% points. Its count includes its share of the bonds, so a formally empty shell has one too.", "Energies are from the valence-band top, and states are counted down to −12 eV, or −17 for Ba 5p, As 4s and As 4p. A shell may have gaps between its marks, so its centre is a mean and needn't be a level. Weight in a distant band can pull a mark far out, and the centre too.", "The shares of the highest filled and the lowest empty state are means over any states that are degenerate with them. Those within 0.3 eV can differ, since a flatter band nearby can outweigh that state.", "The rest of the states lies in shells that aren't named, such as most elements' outer s, or in no orbital, as between the atoms. At the lowest empty state it is so large that the named shells are a poor description. Most metals' empty p shells aren't projected on, so their neighbours' counts and shares take in part of that weight.", "The empty d shell of Ba is projected on for the shares, and not for the counts.", "The d shell of Ba is wide enough to take in part of the neighbours' states, so its weight in the filled states can be too high.", "These states are calculated without spin–orbit coupling, which would split Ba 5p."], "caution": "The crystal's structure or ground state is in some doubt; see the notes after the results.", "structure": {"cell": {"a": 4.608, "c": 8.907}, "sites": [["Ba", "2a", 0, 0, 0], ["Ag", "2c", "1/3", "2/3", 0.25], ["As", "2d", "1/3", "2/3", 0.75]], "relaxed_in": "r²SCAN+rVV10", "starting_structure": "a measured one from the Crystallography Open Database"}, "values": {"filled_shells": {"Ba 5p": {"electrons_per_atom": 6.0, "centre_eV": -13.83, "lower_mark_eV": -14.1, "upper_mark_eV": -13.2}, "Ag 4d": {"electrons_per_atom": 9.8, "centre_eV": -5.17, "lower_mark_eV": -5.6, "upper_mark_eV": -4.3}, "As 4s": {"electrons_per_atom": 1.8, "centre_eV": -10.67, "lower_mark_eV": -11.5, "upper_mark_eV": -7.9}, "As 4p": {"electrons_per_atom": 4.6, "centre_eV": -2.36, "lower_mark_eV": -5.3, "upper_mark_eV": -1.2}}, "shares_within_0.3_eV_of_the_valence_band_top_percent": {"As 4p": 71, "Ag 4d": 14, "Ba 5d": 8, "the rest": 6}, "shares_within_0.3_eV_of_the_conduction_band_bottom_percent": {"Ba 5d": 73, "As 4p": 8, "Ag 4d": 3, "As 4s": 1, "the rest": 14}, "shares_of_the_highest_filled_state_percent": {"As 4p": 78, "Ag 4d": 15, "the rest": 7}, "shares_of_the_lowest_empty_state_percent": {"As 4s": 40, "Ba 5d": 2, "Ag 4d": 2, "the rest": 57}}, "ground_state": {"method": "r²SCAN+rVV10", "program": "our DFT code", "energy_above_hull_meV_per_atom": 0, "magnetic_order": "none"}, "notes_on_the_results": {"notes": ["The highest energy at which Ba 5p holds most of the states is −13.63 eV, and the next band begins 2.35 eV above that.", "The remaining notes are on the crystal's structure and ground state.", "In r²SCAN+rVV10, a gap as narrow as this crystal's is often half the real one, or less."]}, "run_times": {"this_property": ["Our DFT code, r²SCAN+rVV10 single point with density of states, 2 runs (6 atoms, 256 k-points, 1,372-point k-mesh for the density of states): 11 to 12 s each on 16 vCPUs.", "Of these, the runs added for the analysis of the shells used 2.9 vCPU-minutes.", "Of these, the runs added for the analysis of the band edges used 3.2 vCPU-minutes."]}}